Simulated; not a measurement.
{"series": "Knocking Hf, kicked with one shared ligand, off bare monoclinic HfO₂(-111), along the normal, after a modification (1 in the cell, or 0.8 per nm²)", "what_changes": "the modifier, and with it the site", "about": "These values are gathered from the members' own records, and the series may have further members that aren't given here. A pair of members is compared in the methods that have both. The methods disagree on it if two put it in opposite orders, each by more than any stated margin, and it's otherwise too close to tell if one is within that margin. Signs are counted likewise. A percentage is null where the mean size is within the margin. Agreement between methods doesn't show that they're right.", "quantities": [{"quantity": "the least kick that takes it off, in eV", "methods_and_checks": ["Molecular dynamics in r²SCAN in VASP, on few k-points, with each threshold found to within 3%. Where surfaces are compared, each has one site, chosen for its few bonds to the host, and beside a foreign atom if any is. It needn't be the easiest site. A group's atoms all get the same velocity, and the threshold for a recoil of just one of them could be quite different. A sample was searched again in other functionals. Three thresholds in r²SCAN were checked against electron-beam damage. A threshold's largest part is the energy to free an atom, which was checked by 24 elements' cohesive energies, without zero-point or spin–orbit terms. In r²SCAN those are a mean of 0.36 eV (6%) off, and the differences between elements 0.51 eV (25%), of which 94% have the right sign. The three thresholds meet the marks that were set beforehand, and those differences miss theirs, of 20%. Neither check has a surface of this sort, so it's unchecked."], "members": [{"member": "O replaced by 2 Br: HfBr from atom 96, with 7 bonds to Br, Hf and O", "note": "HfBr₂O leaves. Its own record lists doubts.", "r²SCAN": 20.4}, {"member": "O replaced by 2 Cl: HfCl from atom 96, with 7 bonds to Cl, Hf and O", "note": "HfCl₂O leaves. Its own record lists doubts.", "r²SCAN": 18.6}, {"member": "O replaced by 2 F: HfF from atom 98, with 7 bonds to F, Hf and O", "note": "HfF₂O leaves. After a weaker kick it comes back while moving fast sideways, and might then bounce off. Its own record lists doubts.", "r²SCAN": 18.4}, {"member": "added HBr: HfBr from atom 97, with 8 bonds to Hf and O", "note": "HfBrO₂ leaves. Its own record lists doubts.", "r²SCAN": 22.3}, {"member": "added HCl: HfCl from atom 98, with 8 bonds to Hf and O", "note": "HfClO₂ leaves. After a weaker kick it comes back while moving fast sideways, and might then bounce off.", "r²SCAN": 22.5}, {"member": "added HF: HfF from atom 98, with 7 bonds to Hf and O", "note": "HfFO(OH) leaves. Its own record lists doubts.", "r²SCAN": 16.4}]}, {"quantity": "the frozen removal energy, in eV", "methods_and_checks": ["In VASP, on few k-points. The energy to take the kicked atoms far away with every atom frozen, theirs and the slab's, as single points on the r²SCAN structure. The slab and the free atoms are each neutral, and each the lowest that a few starting spins led to. The other methods start from r²SCAN's electronic states, and only rVV10 has long-range dispersion. Nothing relaxes, so it's more than a desorption energy. It can't be measured."], "members": [{"member": "O replaced by 2 Br: HfBr from atom 96, with 7 bonds to Br, Hf and O", "note": "Its own record lists doubts.", "r²SCAN": 21.14, "r²SCAN+rVV10": 21.64, "PBEsol": 20.79, "RPBE": 18.38, "HSE06": 21.23}, {"member": "O replaced by 2 Cl: HfCl from atom 96, with 7 bonds to Cl, Hf and O", "note": "Its own record lists doubts.", "r²SCAN": 21.43, "r²SCAN+rVV10": 21.9, "PBEsol": 21.07, "RPBE": 18.68, "HSE06": 21.5}, {"member": "O replaced by 2 F: HfF from atom 98, with 7 bonds to F, Hf and O", "note": "Its own record lists doubts.", "r²SCAN": 21.86, "r²SCAN+rVV10": 22.27, "PBEsol": 21.65, "RPBE": 19.09, "HSE06": 21.83}, {"member": "added HBr: HfBr from atom 97, with 8 bonds to Hf and O", "note": "Its own record lists doubts.", "r²SCAN": 23.8, "r²SCAN+rVV10": 24.28, "PBEsol": 23.64, "RPBE": 20.99, "HSE06": 23.85}, {"member": "added HCl: HfCl from atom 98, with 8 bonds to Hf and O", "r²SCAN": 24.07, "r²SCAN+rVV10": 24.53, "PBEsol": 23.9, "RPBE": 21.25, "HSE06": 24.12}, {"member": "added HF: HfF from atom 98, with 7 bonds to Hf and O", "note": "Its own record lists doubts.", "r²SCAN": 22.57, "r²SCAN+rVV10": 22.97, "PBEsol": 22.02, "RPBE": 19.63, "HSE06": 22.74}], "agreement": {"margin": 0.1, "all methods": {"on_each_member's_sign": {"agree": 6, "disagree": 0}, "on_each_pair's_order": {"agree": 15, "disagree": 0}}, "r²SCAN+rVV10 against r²SCAN": {"on_each_member's_sign": {"agree": 6, "disagree": 0}, "on_each_pair's_order": {"agree": 15, "disagree": 0}, "mean_difference": 0.453, "mean_absolute_difference_as_percent_of_the_mean_size": 2.0, "mean_absolute_difference_in_changes_between_members_as_percent_of_their_mean_size": 3.2}, "PBEsol against r²SCAN": {"on_each_member's_sign": {"agree": 6, "disagree": 0}, "on_each_pair's_order": {"agree": 15, "disagree": 0}, "mean_difference": -0.3, "mean_absolute_difference_as_percent_of_the_mean_size": 1.3, "mean_absolute_difference_in_changes_between_members_as_percent_of_their_mean_size": 11.8}, "RPBE against r²SCAN": {"on_each_member's_sign": {"agree": 6, "disagree": 0}, "on_each_pair's_order": {"agree": 15, "disagree": 0}, "mean_difference": -2.81, "mean_absolute_difference_as_percent_of_the_mean_size": 12.5, "mean_absolute_difference_in_changes_between_members_as_percent_of_their_mean_size": 5.2}, "HSE06 against r²SCAN": {"on_each_member's_sign": {"agree": 6, "disagree": 0}, "on_each_pair's_order": {"agree": 15, "disagree": 0}, "mean_difference": 0.0667, "mean_absolute_difference_as_percent_of_the_mean_size": 0.3, "mean_absolute_difference_in_changes_between_members_as_percent_of_their_mean_size": 5.1}}}]}